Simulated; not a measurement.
{"formula": "U3Si", "space_group": "I4/mcm", "property": "relaxed structure and ground state", "method": {"name": "r²SCAN", "program": "dft", "spin_orbit_shift_from": {"band gap": "r²SCAN+SOC", "formation energy": "r²SCAN+SOC"}, "in_general": "The crystal is relaxed with density functional theory in a plane-wave PAW code, using r²SCAN, a meta-GGA functional, with spin. DFT starts from a learned potential's guess (PET-MAD or PET-OMat) where that lies near the starting structure, and from the starting structure too where the guess goes far. A few collinear magnetic orders are tried wherever a moment survives, and the relaxation keeps the starting symmetry unless such an order lowers it. All this is at 0 K, for perfectly ordered crystals, without zero-point energy, spin–orbit coupling, a Hubbard U or long-range dispersion forces.", "caveats": ["The moments on uranium are the spins alone, without the orbital moment, which opposes the spin and is usually as large or larger. The real moments on uranium, and their order, may be quite different, and in many such metals they vanish.", "DFT can miss strong correlation in the 5f bands of uranium, so the real states at the Fermi level may be quite different.", "In our tests, r²SCAN's volumes for metals with moments on uranium ran from 4% too small to 7% too large."]}, "notes": ["A partly filled 5f shell has several states in r²SCAN, and a calculation can end in one that is up to 0.1 eV per atom above the lowest, with another gap and another ranking of the magnetic orders. In our tests, r²SCAN's volumes for metals with moments on uranium ran from 4% too small to 7% too large.", "The moments on uranium are the spins alone, without the orbital moment, which opposes the spin and is usually as large or larger. The real moments on uranium, and their order, may be quite different, and in many such metals they vanish.", "Uranium has no stable isotope, so this crystal is radioactive."], "values": {"volume_Å3_per_atom": 19.06, "density_g_per_cm3": 16.17, "formation_energy_eV_per_atom": -0.252, "cohesive_energy_eV_per_atom": 5.52, "band_gap_eV": 0.0, "formation_energy_with_spin_orbit_eV_per_atom": -0.264, "band_gap_with_spin_orbit_eV": 0.0, "magnetic_order": "ferromagnetic", "net_spin_moment_μB_per_formula_unit": 1.61, "largest_atomic_spin_moment_μB": 0.55}, "structure": {"cell": {"a": 5.971, "c": 8.553}, "sites": [["U", "4b", 0, 0.5, 0.25], ["U", "8h", 0.2199, 0.7199, 0], ["Si", "4a", 0, 0, 0.25]], "relaxed_in": "r²SCAN", "starting_structure": "a measured one from the Crystallography Open Database", "before_relaxation": {"space_group": "I4/mcm", "cell": {"a": 6.033, "c": 8.69}, "sites": [["U", "4b", 0, 0.5, 0.25], ["U", "8h", 0.226, 0.726, 0], ["Si", "4a", 0, 0, 0.25]]}}, "measured": ["Measured at an unlisted temperature: a = 6.033 Å and c = 8.690 Å (Kimmel and Nadiv, Acta Crystallographica B 31, 1351, 1975; COD 2106537). The relaxed volume is 3.6% smaller. In the measured cell, the relaxed fractional coordinates put every atom within 0.06 Å of its measured place."], "notes_on_the_results": {"notes": ["Relaxed U₃Si: space group I4/mcm, 8 atoms in the primitive cell, 19.06 Å³ per atom, 16.17 g/cm³", "Neighbours: U1 has 8 U (4 at 2.83 and 4 at 3.19 Å) and 4 Si at 2.99 Å [cuboctahedron]. U2 has 9 U (8 at 2.83 to 3.19 and 1 at 3.71 Å) and 4 Si at 3.02 Å. Si has 12 U (4 at 2.99 and 8 at 3.02 Å) [cuboctahedron].", "Formation energy: −0.252 eV per atom, from α-U (space group Cmcm) and Si (space group Fd-3m).", "Cohesive energy: 5.52 eV per atom, from free atoms. The elements' own are U 5.46, Si 4.67. U's measured enthalpy of sublimation is 5.5 eV (the OECD NEA's Chemical Thermodynamics). The method's error in an element's own can carry over to a compound's. The calculated values leave out spin–orbit coupling, which hardly changes the cohesive energy of this crystal. That estimate combines the change in its formation energy with those in the elements' own cohesive energies.", "Magnetism: ferromagnetic, with a net moment of 1.61 μB per formula unit (μ₀M = 0.245 T). The moments within atomic spheres, whose radii are about 0.4 of each atom's shortest bond and so grow with it, are U1 0.27, U2 0.55 μB.", "This is the lowest state found from 16 collinear starts. On the structure relaxed from parallel spins, rougher runs with fewer k-points give the states these energies in meV per magnetic atom, by the share of pairs that are opposed: parallel, 0; none of U2–U2 at 3.01 Å and all at 4.31 Å (0.6 μB on only 2/3 of the U), +6.6; half of U2–U2 at 3.01 Å and all at 4.31 Å (0.6 μB on only 2/3 of the U), +7.4. With each relaxed and with the full k-points, the best other state lies 4.0 meV per magnetic atom higher. The list leaves out further states, from +7.8 up. The atoms that count as magnetic here are 2/3 of the U.", "Band gap (r²SCAN): none, so it is a metal. The density of states at the Fermi level, averaged over about 0.1 eV, is 1.56 per eV per atom. Its spin polarisation is 32%, in favour of the majority spin. DFT can miss strong correlation in the 5f bands of uranium, so the real states at the Fermi level may be quite different.", "In r²SCAN it is a metal with spin–orbit coupling and without it. The coupling raises the density of states at the Fermi level by 0.16 per eV per atom, to 1.72.", "Spin moments in μB with the coupling (and without it, on the same k-mesh), started from the ground state's own along c: U 0.28 to 0.44 (0.31 to 0.58), net 1.36 (1.71) per formula unit. Orbital moments aren't counted.", "In r²SCAN the coupling lowers the formation energy by 0.012 eV per atom, to −0.264."]}, "run_times": {"this_calculation": ["r²SCAN single point, 17 runs: from 10 s (8 atoms, 200 k-points, light settings) to 5.2 min (8 atoms, 200 k-points, spin-polarised, light settings) on 4 vCPUs, summing to 28 min.", "r²SCAN single point, 4 runs (16 atoms, spin-polarised): from 38 s (100 k-points, light settings) to 2.0 min (300 k-points) on 16 vCPUs (AMD EPYC), summing to 4.8 min.", "r²SCAN relaxation, 3 runs (spin-polarised): from 85 s (8 atoms, 7×7×7 k-mesh, 7 steps) to 4.9 min (16 atoms, 300 k-points, 5 steps) on 16 vCPUs (AMD EPYC), summing to 8.0 min.", "r²SCAN single point with band energies (8 atoms, 600 k-points, bands at 145 k-points, spin-polarised): 46 s on 16 vCPUs (AMD EPYC).", "r²SCAN single point with density of states (8 atoms, 5×5×5 k-mesh, 10×10×10 k-mesh for the density of states, spin-polarised): 21 s on 16 vCPUs (AMD EPYC).", "r²SCAN+SOC single point with density of states (8 atoms, 5×5×5 k-mesh, 10×10×10 k-mesh for the density of states): 1.9 min on 16 vCPUs (AMD EPYC).", "Together these used 6.1 vCPU-hours."]}}